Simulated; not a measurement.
{"title": "Diffusion of In through MoP, by P vacancies", "series": ["Guests in MoP, on the P site", "In in conducting borides, oxides and phosphides, on a non-metal's site"], "method": "Plane-wave PAW DFT in our DFT code, in a neutral periodic cell of the ideal crystal, of fixed size, at 0 K, with no zero-point energy or spin–orbit coupling. The learned potential PET-OMat-S 1.0 proposed starting structures, and gives none of the values. r²SCAN relaxed them with quicker settings: a 2×2×2 k-mesh, a smearing of 0.2 eV, coarser grids, larger cores for a host's late metals, and plane waves that fade out around 390 eV. r²SCAN's energies are single points at those structures, on a 5×5×5 mesh (interpolated from a coarser one) with that cutoff at 450 eV and a search for lower electronic and magnetic states, and are extrapolated from a smearing of 0.1 eV to none. PBEsol, RPBE and optB86b-vdW gave single points on the coarse mesh, with spin only where r²SCAN has moments and with those structures stretched to each one's own lattice, and take r²SCAN's correction for the mesh.", "search": "The potential found 15 forms and tried 87 paths between them. r²SCAN then made 17 relaxations, screened the saddles that could matter by single points, and made 7 climbing-image elastic bands, from bent starts. No saddle's vibrations were calculated. The search allows one vacancy, within 5.8 Å of the guest, and at most one host atom on a wrong site, so it leaves out clusters of vacancies. This is diffusion through the perfect lattice, while in a real film grain boundaries are often much faster.", "definitions": "The migration barrier is the highest saddle of the lowest path found on which the guest can travel without end, over the defect's lowest form. The pair has to travel as a whole, so the vacancy must also get round the guest, or leave it and come back. A binding energy is positive where the two attract. The activation energies are the highest saddle over the lone guest on its site, with and without the cost of making the vacancy, and hold at low temperature while few guests are paired. But where a vacancy costs less than the binding energy, most guests on these sites are paired in equilibrium, so the one with equilibrium vacancies counts from the pair, and equals the migration barrier. Clusters aren't allowed for. A guest that prefers another sort of site has to pay that difference too. A removed host atom goes to a reservoir at either of two limits. Each is where the host meets that pure element (body-centred cubic Mo; black P) or, if that comes first, where the other element's vacancies cost nothing. Each method has its own limits, which are named as in r²SCAN. These are outer bounds, which ignore antisites, the host's other compounds and any that the guest would form. A relaxation volume is by how much the defect would swell the crystal at a fixed shape (which the bulk modulus also assumes), and directions are on the conventional cell's three axes.", "known_errors": "Against measurements, the main method's activation energies with equilibrium vacancies, taken at a pure element's chemical potential or midway between the two and not at these records' narrower limits, were 51% off on average (2.25 eV, and at worst 101% too high, for Mo in MoSi₂) for 10 cases in TiC, ZrC, NbC, NiAl, MoSi₂, TiSi₂, CoSi₂ and TiN, and 9 were too high. That misses our mark for the values. The other functionals erred alike. The cell's size and the search's limits explain a part. The rest, which wasn't tested, is probably that real samples are off stoichiometry, and diffuse by clusters of defects or along boundaries. So diffusion in a real film may be many decades faster. The barrier wasn't checked apart from the other terms. In tests, a final mesh 1.6 times as dense moved 9 barriers by 0.01 eV on average (0.4% of their size, and 0.03 eV at most), and 21 vacancies' formation energies by 0.03 eV on average (1.4% of their size, and 0.13 eV at most). Cells of twice the size moved 14 barriers by 0.09 eV on average (3.0% of their size, and 0.39 eV at most), and 12 vacancies' formation energies by 0.07 eV on average (2.3% of their size, and 0.29 eV at most). VASP in our DFT code's place moved 7 barriers by 0.01 eV on average (0.3% of their size, and 0.02 eV at most), and 4 vacancies' formation energies by 0.01 eV on average (0.3% of their size, and 0.02 eV at most). The search can miss a lower path or form. Of 53 routes that a test searched again, twice as hard and with other potentials, 4 ended with a saddle or a resting form over 0.1 eV lower, and 2 with one that much higher, by up to 23% of the barrier. Binding energies are less sure in proportion. The denser mesh moved 7 of them by 0.03 eV on average (9% of their size, and 0.06 eV at most), and the larger cells moved 10 by 0.04 eV (10%, and 0.14 eV at most).", "host": {"name": "MoP", "structure": "WC type", "space_group": "P-6m2 (187)", "r²SCAN lattice constants, Å": [3.236, 3.236, 3.181], "r²SCAN bulk modulus, GPa": 233, "supercell": "128 sites, at least 12.73 Å from their images", "formation energy, eV per atom": {"r²SCAN": -0.71, "PBEsol": -0.76, "RPBE": -0.63, "optB86b-vdW": -0.69}, "r²SCAN mean Bader charges, e": {"Mo": 0.81, "P": -0.81}, "r²SCAN chemical potentials, in eV from the pure elements'": {"Mo-rich": {"Mo": 0.0, "P": -1.41}, "P-rich": {"Mo": -1.41, "P": 0.0}}}, "values": {"migration barrier, eV": {"r²SCAN": 1.93, "PBEsol": 1.95, "RPBE": 1.85, "optB86b-vdW": 1.91}, "vacancy's formation energy, eV": {"against pure P": {"r²SCAN": 3.21, "PBEsol": 3.21, "RPBE": 2.8, "optB86b-vdW": 3.13}, "Mo-rich": {"r²SCAN": 1.79, "PBEsol": 1.69, "RPBE": 1.54, "optB86b-vdW": 1.76}, "P-rich": {"r²SCAN": 3.21, "PBEsol": 3.21, "RPBE": 2.8, "optB86b-vdW": 3.13}}, "activation energy with equilibrium vacancies, eV": {"Mo-rich": {"r²SCAN": 3.65, "PBEsol": 3.57, "RPBE": 3.32, "optB86b-vdW": 3.6}, "P-rich": {"r²SCAN": 5.06, "PBEsol": 5.09, "RPBE": 4.57, "optB86b-vdW": 4.97}}, "binding energy of the lowest pair, eV": {"r²SCAN": 0.08, "PBEsol": 0.06, "RPBE": 0.07, "optB86b-vdW": 0.07}, "activation energy at a fixed concentration of vacancies, eV": {"r²SCAN": 1.86, "PBEsol": 1.88, "RPBE": 1.77, "optB86b-vdW": 1.85}, "r²SCAN binding energy of a pair 5.6 Å apart, eV": 0.08, "the path's highest hop that moves the guest": {"in which": "the guest moves 3.07 Å", "its top over the lowest pair, eV": {"r²SCAN": 1.93, "PBEsol": 1.95, "RPBE": 1.85, "optB86b-vdW": 1.91}}, "directions": "That barrier is for travel within the (0 0 1) plane or any equivalent. A vacancy that goes further than 5.8 Å from the guest wasn't tried, and might open more directions at that barrier.", "migration barrier in all three dimensions (an upper bound), eV": {"r²SCAN": 4.38, "PBEsol": 4.63, "RPBE": 4.08, "optB86b-vdW": 4.39}, "agreement": "r²SCAN, PBEsol, RPBE and optB86b-vdW put the migration barrier from 1.85 to 1.95 eV, a spread of 5% of r²SCAN's value."}, "rates": {"about": "Each is log₁₀ of a rate in s⁻¹, as ν exp(−E/kT) with that functional's energy. ν is 2.9 THz, the frequency in a sine-shaped well of the limiting hop's r²SCAN height, length and mass. That leaves out the entropy and the number of equivalent hops, which can add two or more decades, and an error of 0.1 eV is 0.75 decades at 400 °C.", "one pair's passages over the highest saddle": {"100 °C": {"r²SCAN": -13.7, "PBEsol": -13.9, "RPBE": -12.5, "optB86b-vdW": -13.4}, "400 °C": {"r²SCAN": -2.0, "PBEsol": -2.1, "RPBE": -1.4, "optB86b-vdW": -1.9}, "800 °C": {"r²SCAN": 3.4, "PBEsol": 3.3, "RPBE": 3.8, "optB86b-vdW": 3.5}}}, "the lowest form, in r²SCAN": {"form": "The guest is on a site of P, 0.02 Å from its centre. Empty site: P (5.6 Å from the guest).", "guest's nearest atoms' distances, Å": {"Mo": [2.62, 2.62, 2.62, 2.62, 2.62, 2.62], "P": [3.12, 3.12, 3.24, 3.24, 3.26, 3.27, 3.27, 3.28]}, "guest's Bader charge, e": 0.08, "guest's Bader volume, Å³": 16.3, "guest's moment, μB": 0.0, "relaxation volume, Å³": 4.1, "atoms around the guest (x y z from it, Å)": "Mo 1.75 1.01 -1.67; Mo 1.75 1.01 1.67; Mo -0.02 -2.02 1.66; Mo -0.02 -2.02 -1.66; Mo -1.76 0.99 1.66; Mo -1.76 0.99 -1.66; P -0.01 0.00 -3.12; P -0.01 0.00 3.12; P 1.59 -2.82 0.00; P -1.65 2.79 0.00; P 3.26 0.05 0.00; P 1.67 2.81 0.00; P -1.64 -2.83 0.00; P -3.28 0.00 0.00"}, "the highest saddle, in r²SCAN": {"on a hop in which": "the guest moves 3.07 Å", "guest's nearest atoms' distances, Å": {"Mo": [2.47, 2.47, 2.71, 2.71, 2.71, 2.71], "P": [2.47]}, "guest's Bader charge, e": -0.02, "guest's Bader volume, Å³": 17.8, "guest's moment, μB": 0.0, "relaxation volume, Å³": 7.1, "atoms around the guest (x y z from it, Å)": "Mo 0.00 1.69 1.80; Mo 0.00 1.69 -1.80; P 0.00 -2.47 0.00; Mo 1.61 -1.43 1.65; Mo 1.61 -1.43 -1.65; Mo -1.61 -1.43 1.65; Mo -1.61 -1.43 -1.65; P 0.00 3.34 0.00"}, "path": {"about": "Energies here are r²SCAN's with the quicker settings, over form A, which is the lowest with the final ones. These hops can be repeated without end, and each round advances the guest by 2.8 Å along [1 -1 0] on average.", "forms": {"A": {"energy, eV": 0.0, "form": "The guest is on a site of P, 0.02 Å from its centre. Empty site: P (5.6 Å from the guest)."}, "B": {"energy, eV": 1.62, "form": "The guest is on a site of P, 0.09 Å from its centre. Empty or shared sites: P (3.1 Å from the guest), P (5.5 Å from the guest). An atom of P (3.9 Å from the guest) lies off the sites, 2.31 Å from an atom of Mo."}, "C": {"energy, eV": 0.05, "form": "The guest is on a site of P, 0.09 Å from its centre. Empty site: P (3.2 Å from the guest)."}, "D": {"energy, eV": 1.65, "form": "The guest is on a site of P, 0.3 Å from its centre. Empty or shared sites: P (3.5 Å from the guest), P (3.5 Å from the guest). An atom of P (2.5 Å from the guest) lies off the sites, 2.31 Å from an atom of Mo."}}, "hops": [{"from": "A", "to": "B", "in which": "an atom of P moves 1.75 Å", "top, eV": 1.87}, {"from": "B", "to": "C", "in which": "an atom of P moves 1.62 Å", "top, eV": 1.81}, {"from": "C", "to": "D", "in which": "an atom of P moves 1.69 Å", "top, eV": 1.85}, {"from": "D", "to": "C", "in which": "an atom of P moves 1.69 Å", "top, eV": 1.85}, {"from": "C", "to": "C", "in which": "the guest moves 3.07 Å", "top, eV": 1.88}, {"from": "C", "to": "B", "in which": "an atom of P moves 1.62 Å", "top, eV": 1.81}, {"from": "B", "to": "A", "in which": "an atom of P moves 1.75 Å", "top, eV": 1.87}]}, "run_times": ["r²SCAN relaxation of the perfect supercell, in our DFT code (128 atoms): 72 s on 16 vCPUs (AMD EPYC).", "r²SCAN single points at the full cutoff, on the fine mesh with a search for lower electronic states, and on the coarse mesh, in our DFT code (128 atoms): 1,116 s on 16 vCPUs (Intel Xeon).", "single points in PBEsol, RPBE, optB86b-vdW, in our DFT code, 2 runs (127 to 128 atoms): 131 to 181 s each on 8 vCPUs (AMD EPYC).", "relaxations of a reference crystal or molecule in each functional, in our DFT code, 8 runs (1 to 8 atoms): 5 to 62 s each on 8 vCPUs (AMD EPYC).", "a search for forms and paths with the learned potential PET-OMat-S 1.0, which only proposes structures (127 atoms): 826 s on 8 vCPUs (AMD EPYC).", "a stretch of the search for the lowest path, which is many r²SCAN relaxations and elastic bands, in our DFT code (127 atoms): 162 s on one H100.", "r²SCAN single points at the full cutoff, on the fine mesh with a search for lower electronic states, and on the coarse mesh, in our DFT code, 7 runs (127 to 128 atoms): 36 to 53 s each on one H100.", "single points in PBEsol, RPBE, optB86b-vdW, in our DFT code, 2 runs (127 to 128 atoms): 11 to 38 s each on one H100.", "a search for single sites' forms with the learned potential PET-OMat-S 1.0, which only proposes structures, 2 runs (127 to 128 atoms): 63 to 295 s each on 4 vCPUs (AMD EPYC).", "r²SCAN relaxations of one site, in our DFT code, 2 runs (127 to 128 atoms): 114 to 143 s each on 8 vCPUs (AMD EPYC, AMD EPYC 9755).", "r²SCAN single points at the full cutoff, on the fine mesh with a search for lower electronic states, and on the coarse mesh, in our DFT code (127 atoms): 394 s on 32 vCPUs (AMD EPYC)."]}